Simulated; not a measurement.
{"formula": "VF3", "space_group": "P2_1/c", "property": "band gap", "method": {"name": "HSE06, without phonons or spin–orbit coupling", "program": "dft", "known_error": "In our tests on 44 magnetic insulators of 3d metals, HSE06 missed the measured gap, mostly an edge of absorption, by 0.7 eV on average, and was usually too wide."}, "notes": ["Excitations within a partly filled d shell can absorb light far below this gap.", "The remaining notes are on the crystal's structure and ground state.", "r²SCAN+U can choose the wrong magnetic order, or give one to a crystal that really has none.", "With a U, an order of the d orbitals can distort a crystal far more than it really does."], "structure": {"cell": {"a": 7.448, "b": 5.143, "c": 5.358, "beta": 90.32}, "sites": [["V", "2a", 0, 0, 0], ["V", "2b", 0.5, 0, 0], ["F", "4e", 0.049, 0.1859, 0.302], ["F", "4e", 0.2505, 0.5999, 0.4775], ["F", "4e", 0.4489, 0.1946, 0.311]], "relaxed_in": "r²SCAN+U (U = 1 eV on V)", "starting_structure": "a calculated one from the Materials Project"}, "values": {"band_gap_eV": 2.88, "gap_type": "direct", "valence_top_at": "Γ", "conduction_bottom_at": "Γ", "least_direct_gap_eV": 2.88, "sizes_of_the_largest_moments_within_atomic_spheres_μB": {"V": 1.54}}, "ground_state": {"method": "r²SCAN+U", "program": "dft", "energy_above_hull_meV_per_atom": 0, "band_gap_eV": 1.21, "magnetic_order": "ferromagnetic"}, "notes_on_the_results": {"notes": ["Both edges belong to the majority spin.", "The remaining notes are on the crystal's structure and ground state.", "The crystal's structure is within 0.1 Å of space group Pnma.", "The crystal's relaxation began in space group Pnma with 16 atoms in the primitive cell, and didn't keep that symmetry."]}, "run_times": {"this_property": ["HSE06 single point (16 atoms, 32 k-points, spin-polarised): 49 s on 16 vCPUs (AMD EPYC)."]}}